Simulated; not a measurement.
{"formula": "SrCa2V2O8", "space_group": "R-3", "property": "orbital make-up of the electronic states", "method": {"name": "r²SCAN, with Löwdin's projections of the states", "program": "our DFT code", "known_error": "In our tests on 61 crystals, our DFT code and VASP agreed within 0.05 eV on a centre and 1 point on a share nine times in ten, but another choice of orbitals often changes a share by 10 to 60% of itself, and typically moves a centre by 0.1 eV, or by 0.3 for an early metal's d and 0.7 for a metal's p."}, "notes": ["Our DFT code projects the states on free atoms' orbitals, made orthogonal by Löwdin's method, and our own script averages over energy, so counts and shares are approximate.", "A shell's centre is the mean energy of the middle 80% of its filled states, over all its element's atoms, and its marks are the means around their 10% and 90% points. Its count includes its share of the bonds, so a formally empty shell has one too.", "What a shell has below the lowest energy that is counted, as in the 2s bands of N, O and F, is left out, so its count can be short.", "Energies are from the valence-band top, and states are counted down to −12 eV. A shell may have gaps between its marks, so its centre is a mean and needn't be a level. Weight in a distant band can pull a mark far out, and the centre too.", "The shares of the highest filled and the lowest empty state are means over any states that are degenerate with them. Those within 0.3 eV can differ, since a flatter band nearby can outweigh that state.", "The rest of the states lies in shells that aren't named, such as most elements' outer s, or in no orbital, as between the atoms. Most metals' empty p shells aren't projected on, so their neighbours' counts and shares take in part of that weight.", "The empty d shells of Sr and Ca are projected on for the shares, and not for the counts.", "The d shells of Sr and Ca are wide enough to take in part of the neighbours' states, so their weight in the filled states can be too high.", "The remaining notes are on the crystal's structure and ground state.", "In our tests on thirteen oxides of pentavalent V, the gap in r²SCAN was from 13% narrower than the measured one to 30% wider, and more often wider."], "structure": {"cell": {"a": 5.518, "c": 19.304}, "sites": [["Sr", "3a", 0, 0, 0], ["Ca", "6c", 0, 0, 0.1988], ["V", "6c", 0, 0, 0.4084], ["O", "6c", 0, 0, 0.3213], ["O", "18f", 0.0032, 0.427, 0.2296]], "relaxed_in": "r²SCAN", "starting_structure": "a calculated one, made by putting other elements into a structure from the Materials Project or the Crystallography Open Database and relaxing it with the learned potential PET-OMat"}, "values": {"filled_shells": {"V 3d": {"electrons_per_atom": 3.0, "centre_eV": -2.84, "lower_mark_eV": -3.5, "upper_mark_eV": -1.9}, "O 2p": {"electrons_per_atom": 5.0, "centre_eV": -1.75, "lower_mark_eV": -3.3, "upper_mark_eV": -0.2}}, "shares_within_0.3_eV_of_the_valence_band_top_percent": {"O 2p": 96, "V 3d": 1, "Ca 3d": 1, "Sr 4d": 1, "the rest": 1}, "shares_within_0.3_eV_of_the_conduction_band_bottom_percent": {"V 3d": 69, "O 2p": 24, "Ca 3d": 4, "Sr 4d": 1, "the rest": 3}, "shares_of_the_highest_filled_state_percent": {"O 2p": 97, "V 3d": 1, "the rest": 1}, "shares_of_the_lowest_empty_state_percent": {"V 3d": 70, "O 2p": 18, "Ca 3d": 7, "the rest": 5}}, "ground_state": {"method": "r²SCAN", "program": "our DFT code", "energy_above_hull_meV_per_atom": 0, "magnetic_order": "none"}, "run_times": {"this_property": ["Our DFT code, r²SCAN single point with density of states, 2 runs (13 atoms, 6×6×6 k-mesh, 12×12×12 k-mesh for the density of states): 22 to 25 s each on 16 vCPUs (AMD EPYC).", "Of these, the runs added for the analysis of the shells (methods run: r²SCAN) used 6.7 vCPU-minutes.", "Of these, the runs added for the analysis of the band edges (methods run: r²SCAN) used 5.9 vCPU-minutes.", "A calculation may also rest on runs that weren't added for it."]}}